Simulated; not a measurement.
{"formula": "Cu11Sb3", "space_group": "Amm2", "property": "relaxed structure and formation energy", "method": {"name": "r²SCAN", "program": "dft", "known_error": "On compounds other than oxides and halides in our tests, it missed measured formation enthalpies by 0.06 eV per atom and volumes by 1.6% on average. Its competing phases and elements may have used one too. Put on one zero, their energies agreed within 0.13 meV per atom in nine of ten, but about one magnetic run in fifty ended in another state."}, "notes": ["A learned potential took the relaxation's first steps, and DFT finished it. No distortion of lower symmetry was looked for, except any that an order of spins or orbitals brings, so the crystal may be unstable against one.", "The values with spin–orbit coupling rest on a further run, with no atom moved. All the others leave it out.", "The hull is built from a list of measured and predicted phases of these elements, in the same method. Most of those were relaxed by a learned potential and then loosely by DFT, which in a few left the potential's cell as it was.", "In our tests the cohesive energies of 22 transition metals missed by 0.4 eV per atom on average, and a compound carries its elements' errors in proportion.", "The states at the Fermi level are averaged over about 0.1 eV.", "A label such as Cu1 counts that element's sites, in the structure's order.", "The formation energy is relative to fcc Cu and rhombohedral Sb.", "Our list of phases has no other structure of this formula, so none was compared."], "values": {"formation_energy_eV_per_atom": 0.086, "energy_above_hull_meV_per_atom": 86, "cohesive_energy_eV_per_atom": 3.52, "band_gap_eV": 0.0, "states_at_fermi_level_per_eV_per_atom": 0.21, "unenhanced_sommerfeld_coefficient_mJ_per_K2_per_mol_of_atoms": 0.5, "density_g_per_cm3": 9.03, "volume_Å3_per_atom": 13.98, "magnetic_order": "none", "formation_energy_with_spin_orbit_eV_per_atom": 0.089, "band_gap_with_spin_orbit_eV": 0.0, "states_at_fermi_level_with_spin_orbit_per_eV_per_atom": 0.21, "dimensions_of_bonding": 3, "is_polar": true, "nearest_neighbours_Å": {"Cu–Cu": 2.54, "Cu–Sb": 2.67}, "neighbours": {"Cu1": "8 Cu (2 at 2.57, 4 at 2.63 and 2 at 3.04 Å) and 4 Sb (2 at 2.77 and 2 at 2.81 Å) [anticuboctahedron]", "Cu2 and Cu4": "8 Cu at 2.57 to 3.04 Å and 4 Sb at 2.70 to 2.85 Å [anticuboctahedron]", "Cu3": "9 Cu at 2.56 to 2.79 Å and 3 Sb (1 at 2.67, 1 at 2.73 and 1 at 2.74 Å) [anticuboctahedron]", "Cu5": "9 Cu (7 at 2.54 to 2.64 and 2 at 3.01 to 3.02 Å) and 3 Sb (2 at 2.75 and 1 at 2.82 Å) [anticuboctahedron]", "Cu6": "10 Cu at 2.54 to 3.02 Å and 2 Sb at 2.71 Å [anticuboctahedron]", "Sb1 and Sb2": "12 Cu at 2.67 to 2.85 Å [anticuboctahedron]"}, "shortest_distances_of_other_pairs_Å": {"Sb–Sb": 3.85}, "lowest_mixture_of_other_formulas": [{"formula": "Cu", "share_of_atoms": 0.786}, {"formula": "Sb", "share_of_atoms": 0.214}], "energy_above_that_mixture_meV_per_atom": 86}, "measured": ["Measured: volume 13.92 Å³/atom (diffraction)."], "structure": {"cell": {"a": 4.24, "b": 19.103, "c": 4.833}, "sites": [["Cu", "2a", 0, 0, 0], ["Cu", "4d", 0, 0.0738, 0.4439], ["Cu", "4d", 0, 0.2137, 0.4561], ["Cu", "4e", 0.5, 0.0729, 0.1441], ["Cu", "4e", 0.5, 0.1473, 0.594], ["Cu", "4e", 0.5, 0.2206, 0.1479], ["Sb", "2b", 0.5, 0, 0.6304], ["Sb", "4d", 0, 0.1467, 0.955]], "relaxed_in": "r²SCAN", "before_relaxation": {"source": "a calculated one from the Materials Project", "space_group": "Amm2", "cell": {"a": 4.321, "b": 19.254, "c": 4.822}, "sites": [["Cu", "2a", 0, 0, 0], ["Cu", "4d", 0, 0.0729, 0.4535], ["Cu", "4d", 0, 0.2139, 0.4639], ["Cu", "4e", 0.5, 0.0733, 0.1491], ["Cu", "4e", 0.5, 0.1478, 0.6061], ["Cu", "4e", 0.5, 0.2199, 0.1507], ["Sb", "2b", 0.5, 0, 0.638], ["Sb", "4d", 0, 0.1458, 0.9622]]}}, "notes_on_the_results": {"notes": ["The relaxed crystal is itself among the listed phases, one from the Materials Project, and the Materials Project or the COD lists a sample in its space group.", "No lower state came from starting with parallel spins."]}, "run_times": {"relaxation_and_ground_state": ["r²SCAN single point, 5 runs (14 atoms): from 17 s (168 k-points, light settings) to 50 s (168 k-points, spin-polarised, light settings) on 4 vCPUs (AMD EPYC), summing to 2.7 min.", "r²SCAN relaxation (14 atoms, 243 k-points, 6 steps): 16 s on 16 vCPUs (AMD EPYC).", "r²SCAN relaxation (14 atoms, 448 k-points, 5 steps): 4.2 min on 4 vCPUs (Intel Xeon Platinum 8124M).", "r²SCAN single point with band energies (14 atoms, 280 k-points, bands at 194 k-points): 3.7 min on 4 vCPUs (Intel Xeon Platinum 8175M).", "r²SCAN single point with density of states (14 atoms, 100 k-points, 800-point k-mesh for the density of states): 68 s on 4 vCPUs (Intel Xeon 6975P-C).", "r²SCAN+SOC single point with density of states (14 atoms, 100 k-points, 800-point k-mesh for the density of states): 8.0 min on 4 vCPUs (Intel Xeon Platinum 8259CL).", "Together these used 83 vCPU-minutes."]}}